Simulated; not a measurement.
{"formula": "Zn2OS", "space_group": "I-42d", "property": "point defect", "of": {"defect": "O on S's site"}, "method": {"name": "DD-RSH-CAM supercell at one k-point, with the atoms held where r²SCAN left them after a search in PBEsol, and corrected for its size", "program": "VASP 6.6.1, with our DFT code for the band gap and the permittivities, and pydefect 0.10.1 for the correction"}, "notes": ["Charges from +2 to −2 were calculated, in a supercell of 64 atoms whose images lie 9.9 Å apart. There, at one mean-value k-point, away from Γ, VASP relaxed 16 defect structures with PBEsol, and then, with r²SCAN, the best at each charge that the defect held. A relaxation stops, often at its first step in the second functional, once it is predicted to gain under 4 meV more in the first or 8 meV in the second, and that gain is counted. One that runs out of steps may have up to 50 meV left. The size correction (after Kumagai and Oba) uses a static permittivity of 9.4 to 9.7 by axis.", "An electron that might trap itself beside it wasn't sought. Only the nearest neighbours are listed, so longer bonds may be left out.", "In our tests on nine oxides of Zn, Cd or main-group metals, DD-RSH-CAM's gap was always wider than the measured one, by 0.7 eV on average. So this gap may be too wide, and levels may lie nearer one edge or both than is given.", "The remaining notes are on the crystal's structure and ground state.", "The gap of an oxide of Zn, Cd, In or tetravalent Sn in r²SCAN is often half the real one."], "values": {"host_band_gap_eV": 3.34, "stable_charges": [0], "transition_levels": []}, "structure": {"cell": {"a": 4.958, "c": 9.901}, "sites": [["Zn", "8d", 0.1943, 0.25, 0.125], ["O", "4a", 0, 0, 0], ["S", "4b", 0, 0, 0.5]], "relaxed_in": "r²SCAN", "starting_structure": "a calculated one from the Open Quantum Materials Database"}, "ground_state": {"method": "r²SCAN", "program": "our DFT code", "energy_above_hull_meV_per_atom": 65, "magnetic_order": "none"}, "notes_on_the_results": {"notes": ["VASP then ran DD-RSH-CAM on one of the defect's structures and on the perfect cell, with the atoms held. Those are the states that were stable in r²SCAN or might become so, and the hybrid hasn't tested any other charge. The valence-band top is the perfect cell's highest level, moved by r²SCAN's step from its k-point to the true top, and the gap of 3.3 eV is DD-RSH-CAM's by our DFT code. DD-RSH-CAM's share of exact exchange falls from 100% at short range to 19% at long range, which is the inverse of the crystal's electronic permittivity, and is half way between at 0.4 Å.", "The defect is neutral at every Fermi level, with no level found in the gap. No positive state was found to be stable in the gap. No negative state was found to be stable in the gap.", "Counting from the valence-band top, the study from r²SCAN's energies, in HSE06's gap of 2.6 eV, has no level in the gap.", "At a charge of 0, it has 4 Zn at 2.05 Å, where S had 4 Zn at 2.32 Å."], "on_the_method": {"known_error": "This sort of defect wasn't checked systematically, but donors' levels deeper than 0.1 eV were 0.4 eV from measured ones on average, and anion vacancies' 0.2 eV."}}, "run_times": {"this_property": ["Our DFT code, r²SCAN DFPT permittivity and Born charges with their ground state (8 atoms, 128 k-points, further k-points of its own for the field's response): 29 s on 4 vCPUs (AMD EPYC 9R45).", "Our DFT code, RPA@r²SCAN dielectric matrix at one q-point with its ground state (8 atoms, 9 k-points, 1,092 empty bands, 150 eV screening cutoff): 15 s on 16 vCPUs (AMD EPYC).", "Our DFT code, DD-RSH-CAM single point (8 atoms, 75 k-points): 17 s on 16 vCPUs (AMD EPYC).", "Our DFT code, DD-RSH-CAM's screened stand-in single point with band energies (8 atoms, 75 k-points, bands at 1 k-point): 22 s on 16 vCPUs (AMD EPYC).", "Our DFT code, r²SCAN single point (8 atoms, 75 k-points): 6 s on 4 vCPUs (Intel Xeon).", "Our DFT code, HSE06 single point with band energies (8 atoms, 75 k-points, bands at 1 k-point): 17 s on 16 vCPUs (AMD EPYC).", "Our DFT code, r²SCAN single point with band energies (8 atoms, 147 k-points, bands at 4 k-points): 8 s on 4 vCPUs (AMD EPYC).", "Our DFT code, r²SCAN DFPT Γ-point phonons, permittivity and Born charges with their ground state (8 atoms, 128 k-points, 432-point k-mesh for the density and further k-points of its own for the field's response): 28 s on 16 vCPUs (AMD EPYC).", "pydefect, finite-size charge corrections, 13 runs: 2 s each on 4 vCPUs, summing to 26 s.", "Its runs, timed or not, include those on the perfect crystal, and the semilocal search for the defect's structures."]}}